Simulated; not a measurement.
{"formula": "BiNiO(AsO4)", "space_group": "P-1", "property": "band gap and magnetic moments under pressure", "method": {"name": "r²SCAN+U (U = 2.4 eV on Ni), from cells of slightly less and more volume with the shape and atoms relaxed, at 0 K", "program": "dft", "known_error": "In our tests of r²SCAN on nine mostly stiff crystals without moments, the gap's dE/d ln V was on average 1.0 eV from the measured one and its dE/dP 7 meV per GPa, though a soft crystal's error per GPa can be many times that, and those tests say nothing of a magnet's slopes."}, "notes": ["The slopes leave out spin–orbit coupling, which can change them.", "The remaining notes are on the crystal's structure and ground state.", "In our tests on oxides of divalent Mn or Ni, the gap in r²SCAN with a U was mostly too narrow, by up to 1.8 eV.", "With spin–orbit coupling a gap in r²SCAN+U is usually too narrow, so it needn't be nearer the real one than the gap without.", "r²SCAN+U can choose the wrong magnetic order, or give one to a crystal that really has none."], "caution": "Some of these results are doubtful; see the notes after them.", "values": {"gap_slope_with_pressure_meV_per_GPa": -9.4, "gap_slope_with_log_volume_eV": 0.69, "least_direct_gap_slope_with_log_volume_eV": 1.3, "log_moment_slope_with_log_volume": -0.01, "hydrostatic_bulk_modulus_GPa": 73.3}, "structure": {"cell": {"a": 5.248, "b": 6.73, "c": 6.843, "alpha": 111.32, "beta": 107.17, "gamma": 95.77}, "sites": [["Bi", "2i", 0.0949, 0.2656, 0.0346], ["Ni", "2i", 0.3323, 0.8647, 0.7379], ["As", "2i", 0.3419, 0.3126, 0.6108], ["O", "2i", 0.0825, 0.2754, 0.3745], ["O", "2i", 0.2326, 0.1516, 0.7256], ["O", "2i", 0.2691, -0.0013, 0.0474], ["O", "2i", 0.3676, 0.7385, 0.4299], ["O", "2i", 0.416, 0.5817, 0.7966]], "relaxed_in": "r²SCAN+U (U = 2.4 eV on Ni)", "starting_structure": "a measured one from the Crystallography Open Database"}, "ground_state": {"method": "r²SCAN+U", "program": "dft", "energy_above_hull_meV_per_atom": 0, "band_gap_eV": 3.6, "band_gap_with_spin_orbit_eV": 3.37, "magnetic_order": "antiferromagnetic"}, "notes_on_the_results": {"notes": ["With 2% less and more volume (steps of 0.02 in ln V), and the shape and atoms relaxed, in the same magnetic order, the pressure changes by +1.53 and −1.40 GPa, which is a bulk modulus of 73.3 GPa. Each 1% of volume changes a by 0.34%, b by 0.28% and c by 0.37%, and the angles too.", "The r²SCAN+U gap changes by −17 meV when squeezed and by +10 meV when stretched, so dE/d ln V is 0.69 eV and dE/dP is −9.4 meV per GPa. The two sides differ, so that slope is rough.", "The least direct gap changes by −29 meV when squeezed and by +23 meV when stretched, so its dE/d ln V is 1.30 eV and its dE/dP is −17.7 meV per GPa.", "The integral of the spin density's size, which is 0.25 μB per atom, changes by +0.03% when squeezed and by −0.03% when stretched, so d ln m/d ln V is −0.01.", "A slope of under 1 eV in the volume is within the method's error, so even its sign is unsure.", "The remaining notes are on the crystal's structure and ground state.", "The ground state's band edges weren't searched for again with spin–orbit coupling, so its gap with that may be too wide."]}, "run_times": {"this_property": ["r²SCAN+U relaxation in a fixed cell, 9 runs (32 atoms, 120 k-points, spin-polarised): from 1.8 min (4 steps) to 3.5 min (6 steps) on 16 vCPUs (AMD EPYC), summing to 25 min.", "r²SCAN+U single point with band energies, 3 runs (32 atoms, 120 k-points, bands at 79 k-points, spin-polarised): 62 to 86 s each on 16 vCPUs (AMD EPYC), summing to 3.6 min.", "Together these used 7.7 vCPU-hours."]}}